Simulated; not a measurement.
{"step": "Al(CH3)3Br* + WBr4* → Al(CH3)2Br* + W(CH3)Br4*", "face": "W(110)", "about": "Part of a network of reactions for the thermal atomic layer deposition of W on itself. The slab was cut from the crystal at rev-vdW-DF2's lattice (a = 3.172 Å), and is 6.7 Å thick, with its lowest 50% of atoms held. In rev-vdW-DF2's tests of this slab with Cl, CO and an adatom, a finer k-mesh than the energies' moved an energy of adsorption by up to 0.04 eV (2.1%), a wider cell (where the site was the same) by 0.010 eV (0.5%), and more held layers by 0.02 eV (0.8%), where the percentages are of those energies' mean size.", "method": "Plane-wave PAW DFT in our DFT code. rev-vdW-DF2 made the structures and vibrations, from starts that learned potentials proposed, and r²SCAN+rVV10, optB88-vdW and RPBE are single points on those structures. optB88-vdW is close kin to rev-vdW-DF2, so their agreement shows little, and RPBE has no dispersion, so it binds large fragments too weakly. A star marks what is adsorbed. Each fragment is alone in its cell on a clean face, where a film that grows is crowded and rough. Energies are electronic, with no zero-point energy unless they say so. The slab is W64, with its lowest 32 atoms held, in a cell of 1.14 nm² by 25 Å, with a dipole correction. Its k-mesh is 3×3 for structures and 3×3 for energies, which are extrapolated from a Gaussian smearing of 0.2 eV. Each energy had a search for lower electronic states. rev-vdW-DF2's also tested for a magnet, and the other methods have spin only where it found one. Reactants and products are each at their lowest found, and apart, from runs that aren't among those timed here.", "search": "The learned potential PET-MAD began 36 scans and 80 guesses with the bonds half made, and refined the lowest.", "known_errors": ["Against 9 binding energies of H, O and small molecules on Ru, Rh and Ir, derived from measurements, the mean absolute error was 0.33 eV (29% of the mean size) in rev-vdW-DF2, 0.49 (43%) in r²SCAN+rVV10, 0.33 (29%) in optB88-vdW and 0.29 (25%) in RPBE. In rev-vdW-DF2, all of them were too strong. RPBE's error is mostly that of NH₃ and two alkanes, which it binds too weakly or not at all. In rev-vdW-DF2, 7 differences between them of over 0.2 eV (0.61 on average) were 25% off, and 100% had the right sign. So rev-vdW-DF2 missed our pass mark (0.2 eV and 25%, with differences under 50% off and 85% right in sign). Trends between faces are barely tested. No measured case had a halogen, a precursor or a large ligand, or was on Mo or a compound.", "In all 26 whole reactions that were checked against tabulated enthalpies (of metal halides, carbonyls and RuO₄), all four methods put the way from the gaseous precursor to the film too far uphill, by a mean 1.6 to 1.9 eV a molecule (47% to 57% of the mean size). Their spread doesn't show this error, and how it's shared among the steps is unknown.", "A random 162 steps were searched again on PET-MAD alone, about three times as hard and from another seed. In rev-vdW-DF2 its top was over 0.1 eV lower (about 14% of a typical barrier) in 24, and that much higher in 11. Only 10 of the lower ones were converged saddles that lead to the products, and those were at most 0.5 eV lower.", "As a test of the program alone, VASP made r²SCAN+rVV10 single points on the same structures for 1099 steps of smaller fragments without spin. Its barriers differed from our DFT code's by a mean 0.004 eV (0.6% of their mean size), and by at most 0.03."], "outcome": "Its barrier is unknown, which doesn't show that the step is slow. The search with the potential found no path from these reactants to these products.", "notes": ["Al(CH3)2Br* has no energy, as it relaxed to Al(CH3)2* + Br*."], "doubts": ["Some of these results are doubtful; see the notes after them."], "notes_on_the_results": {"doubts": ["Al(CH3)3Br* is 1.38 eV higher in rev-vdW-DF2 in the lowest pose found with no bond past the usual limit."]}, "run_times": ["a search for a fragment's poses with the learned potential PET-MAD (114 atoms): 872 s on 16 vCPUs (AMD EPYC).", "a search for a step's saddles with the learned potential PET-MAD (119 atoms): 2,601 s on 16 vCPUs (Intel Xeon)."]}